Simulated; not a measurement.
{"material": "amorphous SiO₂/largely crystalline HfO₂ with an oxide layer of 75% Ce and 25% Eu", "family": "dipole layers between amorphous silica and largely crystalline hafnia", "design": {"dopant": "Eu", "codopant": "Ce", "share": 75}, "added_cations_1e14_per_cm2": {"Ce": 5.44, "Eu": 1.81}, "method": "Learned potentials made this structure. NEP89 quenched the two films, and PET-MAD relaxed them, and then, with every mass set to 25 u, melted the middle of the stack at 5000 K, held it at 3200 K for 4.5 ps, cooled it to 1400 K in 9 ps and then to 100 K, and relaxed it. r²SCAN in VASP at 420 eV (PAW, Γ point, dipole correction) then relaxed it for up to 12 steps, towards 0.12 eV/Å. Atoms tagged 0 stayed where the potentials put them, and those tagged 2 moved as one body. A threshold shift is the vacuum step of a blank, which is the same stack with a layer of HfO₂, less this stack's. The learned potential is poor for open 4f shells, so it melted Y in place of Eu, and only the DFT relaxation tells the two apart. There Eu is trivalent, with its 4f electrons held in the core, so their levels are left out of the gap. Our DFT code has no PAW file of Eu, Gd or Yb with 4f in the core, so VASP calculated these cells. The undoped ones are our DFT code's.", "check_against_measurements": "This method missed its check: for six elements, differences between mean shifts were 0.32 V off, where 0.25 was allowed and predicting no change gives 0.44. That supports a large change's direction, and not its size. The other quantities are unchecked. No measured shift was compared for Ce. No measured shift was compared for Eu.", "limits": "There is no silicon channel, gate metal or fixed charge, and the layer was put at the interface by hand. The potentials have no explicit long-range electrostatics. PET-MAD's energies favour large dipoles more than r²SCAN's do, so it probably exaggerates differences between layers. The slab's free faces can set its gap. The melt's height is fixed by an assumed volume for each oxide, which the added thickness mostly repeats.", "note": "This is one small glass. Its step scatters from glass to glass by 0.6 to 1.2 V, depending on the layer, so only the mean of many is a prediction. A state's shares are of its weight inside VASP's PAW spheres, and another division would give other shares.", "zero_of_the_shifts": "The blank only adds HfO₂ to HfO₂, which should shift nothing, yet its vacuum step lies 0.26 ± 0.05 V from that of the stack with no layer, for an unknown cause. So the zero of these shifts is unsure by about that much, and those from the blank were mostly more negative than the measured ones.", "threshold_shift_of_all_cells_V": {"mean": -0.483, "standard_error": 0.062, "cells": 123, "mean_from_the_stack_with_no_layer": -0.203}, "r2SCAN": {"vacuum_step_hafnia_less_silica_eV": -0.899, "slab_gap_eV": 0.744, "highest_filled_state_shares": {"O": 0.95, "Si": 0.0, "Hf": 0.05, "Ce": 0.0, "Eu": 0.0}, "lowest_empty_state_shares": {"O": 0.02, "Si": 0.0, "Hf": 0.0, "Ce": 0.98, "Eu": 0.0}, "threshold_shift_V": -0.803, "largest_force_left_eV_per_angstrom": 0.14, "dopants": {"Ce": {"effective_coordination_number": 5.33, "oxygen_bond_angstrom": 2.238, "share_of_its_oxygens_on_Si": 0.41, "share_of_its_oxygens_on_Hf": 0.56}, "Eu": {"effective_coordination_number": 5.76, "oxygen_bond_angstrom": 2.344, "share_of_its_oxygens_on_Si": 0.42, "share_of_its_oxygens_on_Hf": 0.67}}, "Si_O_Si_bridges": 40, "oxygens_on_one_Si": 16, "O_O_bonds": 0}, "structure_from_the_learned_potentials": {"cell_angstrom": [10.5, 10.5, 29.0], "elements": "O O O O O Si Si Si Si O Si Si O O O O O O O O Si Si O O Si Si O O O O Si O O Si Si O O Si O O Si Si Si Si O Si O O O O O O Si Si O O O Si O O O O O Si O O O O O Si O O Hf O Hf Hf Hf Hf O O O O O O O O O O O Hf O O O O O O O O O O O O O O Hf Hf Hf O O O O O Hf Hf Hf O O O O O Hf Hf Hf Hf Hf Hf O Hf O Hf Hf O O O O O Hf Hf O O Hf O O O O O O Ce O Ce Ce O O O O O Eu O O O O O Ce Eu Ce Ce O", "tags": "01101001111001001110010101100011110000111111101110000111000000000011100122111121112121122122212112121221121221212121121212212222112211112122211211111111111111111111111", "positions_angstrom": [[1.5, 6.109, 8.427], [0.418, 1.615, 11.419], [9.721, 4.945, 11.861], [9.453, 1.032, 5.1], [5.996, 10.382, 16.298], [4.208, 8.184, 6.105], [9.647, 2.476, 5.895], [1.393, 2.534, 15.078], [9.024, 6.195, 11.023], [3.369, 9.39, 9.912], [8.392, 4.306, 9.139], [3.072, 6.487, 8.294], [7.533, 4.379, 7.797], [1.777, 5.812, 12.077], [8.498, 3.562, 5.482], [2.8, 2.696, 7.419], [2.249, 1.582, 9.699], [8.35, 3.005, 10.088], [2.826, 8.118, 12.029], [9.347, 2.106, 7.458], [7.524, 4.675, 6.21], [2.382, 9.44, 11.199], [7.769, 8.031, 7.539], [6.155, 2.444, 12.291], [6.704, 9.218, 7.569], [10.456, 6.305, 8.582], [9.238, 6.201, 14.472], [3.265, 4.152, 5.335], [8.193, 6.123, 5.826], [9.105, 8.671, 5.299], [2.083, 1.744, 11.319], [9.608, 4.956, 18.187], [9.362, 0.439, 9.557], [8.224, 10.414, 13.363], [9.963, 10.041, 5.612], [0.976, 9.902, 5.092], [5.645, 8.907, 6.384], [2.952, 1.328, 8.284], [5.148, 0.352, 11.085], [2.588, 0.327, 12.014], [7.902, 6.323, 13.524], [3.118, 6.555, 11.513], [10.203, 0.216, 10.906], [5.59, 0.922, 12.547], [1.833, 6.14, 15.562], [2.338, 2.895, 5.863], [0.806, 9.522, 10.761], [3.464, 6.532, 9.909], [9.86, 4.797, 8.605], [3.351, 7.867, 7.458], [0.69, 3.065, 5.731], [9.98, 10.101, 7.234], [4.397, 5.188, 5.973], [4.783, 10.154, 9.676], [5.906, 9.192, 9.015], [2.869, 2.967, 11.933], [5.934, 4.643, 5.77], [2.359, 10.478, 5.707], [3.961, 5.355, 7.542], [3.424, 9.337, 5.285], [2.252, 0.192, 7.34], [2.692, 1.472, 5.113], [4.458, 0.77, 8.548], [8.807, 7.499, 6.432], [10.143, 7.243, 7.295], [4.354, 6.725, 5.358], [10.026, 6.975, 10.009], [7.856, 5.511, 10.121], [6.639, 10.277, 13.015], [9.003, 0.622, 8.015], [7.481, 0.161, 7.586], [4.32, 5.96, 12.435], [3.961, 5.01, 23.479], [5.111, 3.259, 23.904], [8.22, 8.53, 19.796], [3.946, 0.401, 15.619], [3.021, 4.962, 19.813], [2.844, 4.7, 16.364], [10.361, 3.269, 23.908], [1.595, 10.224, 20.262], [1.777, 4.924, 18.225], [1.581, 3.3, 20.243], [2.669, 3.266, 23.855], [6.8, 10.245, 20.257], [5.432, 5.01, 22.09], [5.762, 7.219, 16.471], [9.282, 10.301, 19.71], [5.431, 8.512, 22.087], [10.358, 10.268, 23.903], [5.464, 10.22, 18.534], [7.916, 10.266, 23.853], [7.958, 8.516, 21.896], [5.432, 1.513, 22.085], [4.607, 1.229, 13.835], [2.666, 10.263, 23.85], [1.532, 8.571, 18.192], [1.948, 1.045, 15.339], [2.71, 1.518, 21.895], [4.292, 5.046, 17.916], [2.709, 8.517, 21.891], [9.324, 8.234, 17.81], [5.108, 10.262, 23.9], [5.106, 6.76, 23.902], [4.098, 10.332, 20.034], [5.532, 6.831, 18.499], [1.297, 10.268, 22.377], [5.703, 3.443, 18.383], [7.96, 5.014, 21.898], [10.357, 6.765, 23.904], [4.098, 6.667, 19.958], [7.914, 6.769, 23.853], [2.714, 3.467, 14.67], [6.55, 3.262, 22.378], [8.19, 1.564, 19.801], [1.3, 3.269, 22.379], [6.84, 8.58, 18.307], [9.348, 6.814, 20.002], [7.961, 1.518, 21.897], [8.717, 10.399, 16.618], [7.918, 3.266, 23.855], [2.821, 1.395, 19.712], [3.959, 8.511, 23.476], [9.209, 8.515, 23.481], [8.265, 5.048, 19.803], [6.546, 6.762, 22.379], [9.212, 5.015, 23.482], [2.665, 6.767, 23.846], [3.964, 1.512, 23.479], [1.609, 6.741, 20.197], [0.294, 3.268, 18.548], [6.548, 10.264, 22.378], [0.181, 8.517, 22.091], [3.961, 0.929, 17.664], [4.074, 3.127, 19.604], [6.81, 6.829, 20.22], [1.369, 1.532, 18.357], [9.213, 1.518, 23.482], [2.864, 8.551, 19.766], [0.182, 1.521, 22.092], [2.71, 5.012, 21.893], [1.295, 6.766, 22.375], [6.661, 1.515, 18.422], [3.726, 9.068, 15.104], [0.18, 5.016, 22.089], [8.36, 7.119, 12.149], [6.841, 5.113, 18.333], [1.089, 3.364, 16.47], [8.366, 3.117, 12.263], [9.079, 10.39, 11.998], [4.583, 7.196, 14.614], [0.334, 6.768, 18.271], [8.639, 9.234, 14.34], [4.438, 5.168, 15.097], [6.06, 2.989, 16.424], [4.303, 8.521, 18.297], [6.757, 7.269, 14.157], [0.07, 10.317, 17.975], [9.255, 1.981, 17.95], [8.34, 1.447, 13.968], [0.236, 3.06, 14.044], [7.331, 4.8, 13.22], [6.824, 3.322, 20.196], [0.623, 5.278, 13.754], [4.448, 3.796, 13.209], [7.645, 8.502, 16.103], [7.628, 1.624, 16.254], [9.374, 3.265, 20.103]]}, "structure_after_r2SCAN": {"cell_angstrom": [10.5, 10.5, 29.0], "elements": "O O O O O Si Si Si Si O Si Si O O O O O O O O Si Si O O Si Si O O O O Si O O Si Si O O Si O O Si Si Si Si O Si O O O O O O Si Si O O O Si O O O O O Si O O O O O Si O O Hf O Hf Hf Hf Hf O O O O O O O O O O O Hf O O O O O O O O O O O O O O Hf Hf Hf O O O O O Hf Hf Hf O O O O O Hf Hf Hf Hf Hf Hf O Hf O Hf Hf O O O O O Hf Hf O O Hf O O O O O O Ce O Ce Ce O O O O O Eu O O O O O Ce Eu Ce Ce O", "tags": "01101001111001001110010101100011110000111111101110000111000000000011100122111121112121122122212112121221121221212121121212212222112211112122211211111111111111111111111", "positions_angstrom": [[1.5, 6.109, 8.427], [0.43, 1.653, 11.404], [9.69, 5.0, 11.819], [9.453, 1.032, 5.1], [5.844, 10.524, 16.186], [4.208, 8.184, 6.105], [9.647, 2.476, 5.895], [1.322, 2.646, 14.934], [8.968, 6.243, 10.982], [3.368, 9.425, 9.924], [8.389, 4.325, 9.133], [3.072, 6.487, 8.294], [7.533, 4.379, 7.797], [1.738, 5.908, 11.966], [8.498, 3.562, 5.482], [2.8, 2.696, 7.419], [2.251, 1.588, 9.695], [8.37, 3.033, 10.097], [2.87, 8.167, 12.042], [9.347, 2.106, 7.458], [7.524, 4.675, 6.21], [2.399, 9.492, 11.219], [7.769, 8.031, 7.539], [6.301, 2.391, 12.273], [6.704, 9.218, 7.569], [10.459, 6.323, 8.583], [9.185, 6.173, 14.414], [3.265, 4.152, 5.335], [8.193, 6.123, 5.826], [9.105, 8.671, 5.299], [2.102, 1.8, 11.307], [9.485, 5.13, 18.02], [9.385, 0.452, 9.546], [8.298, 10.431, 13.365], [9.963, 10.041, 5.612], [0.976, 9.902, 5.092], [5.645, 8.907, 6.384], [2.952, 1.328, 8.284], [5.223, 0.306, 11.096], [2.611, 0.386, 12.016], [7.829, 6.328, 13.491], [3.119, 6.608, 11.471], [10.22, 0.25, 10.892], [5.653, 0.91, 12.542], [1.879, 6.261, 15.324], [2.338, 2.895, 5.863], [0.814, 9.544, 10.808], [3.485, 6.587, 9.886], [9.857, 4.818, 8.617], [3.351, 7.867, 7.458], [0.69, 3.065, 5.731], [9.98, 10.101, 7.234], [4.397, 5.188, 5.973], [4.798, 10.153, 9.674], [5.91, 9.182, 9.014], [2.897, 3.033, 11.889], [5.934, 4.643, 5.77], [2.359, 10.478, 5.707], [3.961, 5.355, 7.542], [3.424, 9.337, 5.285], [2.252, 0.192, 7.34], [2.692, 1.472, 5.113], [4.458, 0.77, 8.548], [8.807, 7.499, 6.432], [10.143, 7.243, 7.295], [4.354, 6.725, 5.358], [9.988, 7.018, 9.987], [7.817, 5.539, 10.082], [6.682, 10.288, 13.126], [9.003, 0.622, 8.015], [7.481, 0.161, 7.586], [4.302, 6.0, 12.395], [3.883, 5.183, 23.282], [5.033, 3.432, 23.706], [8.123, 8.71, 19.62], [3.834, 0.514, 15.526], [2.891, 5.138, 19.635], [2.78, 4.806, 16.236], [10.283, 3.442, 23.71], [1.5, 10.402, 20.059], [1.658, 5.086, 18.026], [1.474, 3.497, 20.056], [2.591, 3.44, 23.657], [6.714, 10.425, 20.069], [5.354, 5.183, 21.892], [5.601, 7.398, 16.355], [9.168, 10.479, 19.476], [5.353, 8.685, 21.89], [10.28, 10.441, 23.705], [5.355, 10.384, 18.409], [7.838, 10.439, 23.656], [7.88, 8.689, 21.698], [5.354, 1.686, 21.888], [4.621, 1.279, 13.771], [2.589, 10.436, 23.653], [1.436, 8.728, 18.009], [1.806, 1.143, 15.24], [2.633, 1.692, 21.698], [4.17, 5.215, 17.781], [2.631, 8.69, 21.693], [9.164, 8.402, 17.615], [5.03, 10.435, 23.703], [5.028, 6.933, 23.705], [3.995, 10.518, 19.878], [5.413, 6.992, 18.375], [1.219, 10.442, 22.18], [5.572, 3.614, 18.249], [7.882, 5.188, 21.701], [10.279, 6.938, 23.706], [3.99, 6.824, 19.803], [7.837, 6.942, 23.656], [2.711, 3.506, 14.607], [6.472, 3.436, 22.181], [8.091, 1.735, 19.617], [1.222, 3.442, 22.182], [6.708, 8.742, 18.176], [9.242, 6.992, 19.812], [7.883, 1.691, 21.7], [8.521, 10.587, 16.43], [7.84, 3.439, 23.657], [2.708, 1.566, 19.539], [3.881, 8.684, 23.279], [9.132, 8.688, 23.284], [8.154, 5.219, 19.623], [6.468, 6.935, 22.181], [9.135, 5.188, 23.285], [2.587, 6.94, 23.649], [3.886, 1.685, 23.281], [1.509, 6.91, 20.006], [0.17, 3.455, 18.38], [6.47, 10.437, 22.18], [0.103, 8.69, 21.894], [3.816, 1.072, 17.528], [3.954, 3.294, 19.427], [6.722, 6.989, 20.039], [1.258, 1.757, 18.179], [9.135, 1.691, 23.285], [2.753, 8.731, 19.595], [0.105, 1.694, 21.894], [2.632, 5.185, 21.696], [1.217, 6.939, 22.177], [6.528, 1.702, 18.263], [3.581, 9.192, 15.038], [0.103, 5.189, 21.892], [8.303, 7.141, 12.124], [6.716, 5.274, 18.166], [0.948, 3.563, 16.254], [8.472, 3.106, 12.254], [9.05, 10.476, 11.949], [4.463, 7.305, 14.516], [0.214, 6.944, 18.114], [8.776, 9.228, 14.283], [4.387, 5.283, 15.034], [5.8, 3.132, 16.261], [4.202, 8.694, 18.174], [6.716, 7.294, 14.133], [-0.021, 10.506, 17.696], [9.112, 2.185, 17.751], [8.418, 1.484, 13.933], [0.221, 3.16, 13.823], [7.28, 4.799, 13.171], [6.733, 3.497, 20.01], [0.584, 5.409, 13.664], [4.559, 3.836, 13.202], [7.507, 8.67, 16.002], [7.435, 1.814, 16.116], [9.273, 3.43, 19.919]]}, "run_times": ["melt and quench of 2 cells with the learned potential PET-MAD, 64 runs (167 atoms): 2,068 to 5,262 s each on 4 vCPUs (AMD EPYC, Intel Xeon).", "r²SCAN relaxation in VASP, 128 runs (167 atoms): 1,281 to 13,931 s each on 16 vCPUs (AMD EPYC, Intel Xeon).", "HSE06 single point in VASP, 4 runs (167 atoms): 1,666 to 3,541 s each on 16 vCPUs (AMD EPYC, Intel Xeon)."]}